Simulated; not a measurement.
{"formula": "Y2FeCoGe2C", "space_group": "Cm", "property": "surface energy and work function", "of": {"face": "(1 0 0)", "terminations": ["Ge, with Co at 0.27 Å beneath it as cut", "Y, with C at 0.50 Å, Y at 0.97 Å, Ge at 1.86 Å and Fe at 2.12 Å beneath it as cut"]}, "method": {"name": "r²SCAN on a slab", "program": "dft", "known_error": "In our r²SCAN tests on four faces of Fe and Ni, work functions were 0.25 to 1.0 eV too low, and Fe's mean surface energy matched measurement; other magnets' are untested."}, "notes": ["The slab was started in the crystal's magnetic order, and no other was tried at the face.", "The surface stress is rough: in our test on one face of a metal, it went from 0.8 to 1.9 N/m with the mesh and the thickness.", "The moments are sizes, for each element's outermost atoms, however deep those lie. Each is within a sphere whose radius is about 0.4 of its atom's shortest bond, so a change in that bond at the face changes the value by that alone.", "The cut breaks 18.5 Y–Ge (3.00 to 3.09 Å), 14.8 Y–Co (3.01 to 3.23 Å), 7.4 Y–Fe (3.23 to 3.33 Å), 3.7 Co–C (1.78 Å) and 3.7 Ge–Ge (2.80 Å) bonds per nm², for the two new faces together.", "The slab's two sides differ, so its energy and stress are their means, and any pair of numbers is in the order of the terminations.", "The slab is bare and stoichiometric. A learned potential (PET-OMat) chose its cut and starting positions, from which r²SCAN relaxed it, with its middle held. A reconstruction may have been missed, and no other thickness was tried.", "The remaining notes are on the crystal's structure and ground state.", "r²SCAN puts the magnetic metals Cr, Fe and Co too low in energy beside many of their compounds, so one that has been made can seem unstable, most of all where that element is among its competing phases.", "r²SCAN can give a metal moments that are too large, or that the real one lacks, and can choose the wrong order."], "caution": "The crystal's structure or ground state is in some doubt; see the notes after the results.", "structure": {"cell": {"a": 10.774, "b": 3.948, "c": 6.852, "beta": 128.63}, "sites": [["Y", "2a", 0, 0, 0], ["Y", "2a", 0.1152, 0, 0.5818], ["Fe", "2a", 0.3631, 0, 0.2042], ["Co", "2a", 0.7505, 0, 0.38], ["Ge", "2a", 0.3945, 0, 0.584], ["Ge", "2a", 0.7186, 0, 0.9972], ["C", "2a", 0.5565, 0, 0.2912]], "relaxed_in": "r²SCAN", "starting_structure": "a calculated one from the Open Quantum Materials Database", "slab": {"atoms": 42, "thickness_A": 12.6, "surface_cell": {"a": 7.92, "b": 7.89, "gamma": 120.1}}}, "values": {"mean_surface_energy_J_per_m2": 1.81, "work_function_eV": [4.7, 2.78], "mean_tensile_surface_stress_averaged_over_directions_N_per_m": 0.6, "outer_atoms_move_out_from_slab_middle_A": [{"Ge": -0.05}, {"Y": -0.15}], "moment_within_spheres_of_topmost_atoms_μB": [{"Co": 1.64, "Fe": 1.43}, {"Co": 0.94, "Fe": 2.16}], "their_moment_within_spheres_in_the_crystal_μB": [{"Co": 0.88, "Fe": 1.62}, {"Co": 0.88, "Fe": 1.62}]}, "ground_state": {"method": "r²SCAN", "program": "dft", "energy_above_hull_meV_per_atom": 16, "magnetic_order": "antiferromagnetic"}, "notes_on_the_results": {"notes": ["Another cut of this face gives 1.89 J/m², as the mean of its two sides.", "The remaining notes are on the crystal's structure and ground state.", "In its magnetic order, a distortion strains the crystal by up to 0.2% and shifts atoms by up to 0.02 Å, which is averaged out in the structure that is given."]}, "run_times": {"this_property": ["The learned potential PET-OMat, first guess at the structure, which DFT may not use (14 atoms): 13 s on 4 vCPUs (AMD EPYC).", "The learned potential PET-OMat, screening and relaxations of candidate slabs, 3 runs (at most 96 atoms): from 1.9 min (1 face) to 4.7 min (14 faces) on 16 vCPUs (AMD EPYC), summing to 8.7 min.", "r²SCAN relaxation in a fixed cell, 4 runs (spin-polarised, cell with vacuum): from 65 s (28 atoms, 35 k-points, 4 steps) to 10 min (84 atoms, 15 k-points, 8 steps) on 16 vCPUs (AMD EPYC), summing to 17 min.", "r²SCAN single point, 8 runs (spin-polarised): from 99 s (28 atoms, 70 k-points, cell with vacuum) to 15 min (84 atoms, 28 k-points, cell with vacuum) on 16 vCPUs (AMD EPYC), summing to 38 min.", "Together these used 17 vCPU-hours.", "These runs were for 4 cuts of its faces together."]}}